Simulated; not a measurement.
{"formula": "GeV2O6", "space_group": "P-1", "property": "relaxed structure and formation energy", "method": {"name": "r²SCAN", "program": "dft", "known_error": "On oxides and halides in our tests, it missed measured formation enthalpies by 0.07 eV per atom and volumes by 1% on average. Its competing phases and elements may have used any of our builds. Put on one zero, their energies agreed within 0.13 meV per atom in nine of ten, but about one magnetic run in fifty ended in another state."}, "notes": ["A learned potential took the relaxation's first steps, and DFT finished it. No distortion of lower symmetry was looked for, except any that an order of spins or orbitals brings, so the crystal may be unstable against one.", "The hull is built from a list of measured and predicted phases of these elements, in the same method. Most of those were relaxed by a learned potential and then loosely by DFT, which in a few left the potential's cell as it was.", "In our tests the cohesive energies of 22 transition metals missed by 0.4 eV per atom on average, and a compound carries its elements' errors in proportion.", "A label such as O1 counts that element's sites, in the structure's order.", "Our list of phases has no other structure of this formula, so none was compared.", "Without a U, r²SCAN can turn an insulating oxide or halide with moments into a metal.", "r²SCAN can give a metal moments that are too large, or that the real one lacks, and can choose the wrong order."], "caution": "Some of these results are doubtful; see the notes after them.", "structure": {"cell": {"a": 2.866, "b": 4.649, "c": 7.067, "alpha": 86.56, "beta": 80.38, "gamma": 88.67}, "sites": [["Ge", "1a", 0, 0, 0], ["V", "2i", 0.3303, 0.4641, 0.3146], ["O", "2i", 0.0685, 0.3144, 0.8115], ["O", "2i", 0.2276, 0.7057, 0.5481], ["O", "2i", 0.4409, 0.1712, 0.127]], "relaxed_in": "r²SCAN", "before_relaxation": {"source": "a calculated one from the Alexandria database", "space_group": "P-1", "cell": {"a": 2.919, "b": 4.711, "c": 7.205, "alpha": 87.53, "beta": 80.33, "gamma": 88.89}, "sites": [["Ge", "1a", 0, 0, 0], ["V", "2i", 0.3307, 0.4735, 0.3141], ["O", "2i", 0.0734, 0.3074, 0.809], ["O", "2i", 0.228, 0.7042, 0.5514], ["O", "2i", 0.4427, 0.1769, 0.1239]]}}, "values": {"formation_energy_eV_per_atom": -2.292, "energy_above_hull_meV_per_atom": 73, "cohesive_energy_eV_per_atom": 5.66, "band_gap_eV": 0.0, "states_at_fermi_level_per_eV_per_atom": 0.05, "unenhanced_sommerfeld_coefficient_mJ_per_K2_per_mol_of_atoms": 0.12, "density_g_per_cm3": 4.85, "volume_Å3_per_atom": 10.3, "magnetic_order": "ferromagnetic", "kind_of_order_is_decided_in_this_method": false, "net_moment_μB_per_formula_unit": 2.0, "dimensions_of_bonding": 3, "is_polar": false, "nearest_neighbours_Å": {"V–O": 1.83, "Ge–O": 1.88}, "neighbours": {"Ge": "6 O (4 at 1.88 and 2 at 1.91 Å) [GeO₆ octahedron, angles 81 to 99°]", "V": "6 O at 1.83 to 2.07 Å [VO₆ octahedron, uneven bonds, angles 80 to 100°]", "O1": "2 V at 1.83 and 2.07 Å and 1 Ge at 1.91 Å", "O2": "3 V (1 at 1.86, 1 at 1.89 and 1 at 2.03 Å)", "O3": "2 Ge at 1.88 Å and 1 V at 1.94 Å"}, "shortest_distances_of_other_pairs_Å": {"Ge–Ge": 2.87, "V–V": 2.87, "Ge–V": 3.45}, "lowest_mixture_of_other_formulas": [{"formula": "VO2", "space_group": "C2/m", "share_of_atoms": 0.667, "formation_energy_eV_per_atom": -2.638, "structure_is_from": "our own calculations"}, {"formula": "GeO2", "space_group": "P4_2/mnm", "share_of_atoms": 0.333, "formation_energy_eV_per_atom": -1.818, "structure_is_from": "the Materials Project"}], "energy_above_that_mixture_meV_per_atom": 73}, "notes_on_the_results": {"notes": ["The states at the Fermi level are averaged over about 0.1 eV. Its bands overlap so little that this average may be what gives it most of them, so they and the Sommerfeld coefficient are only rough.", "Through its 6 O, Ge shares edges with 2 Ge, and corners with 8 V. Through its 6 O, V shares edges with 4 V, and corners with 4 Ge.", "The formation energy is relative to diamond Ge, bcc V and O₂ molecules.", "The relaxed crystal is itself among the listed phases, one from Alexandria.", "The magnetic order is undecided, since the lowest states are too close to rank with confidence.", "Any gap is under 0.05 eV, as the valence and conduction bands touch or nearly do."]}, "run_times": {"relaxation_and_ground_state": ["The learned potential PET-OMat, first guess at the structure, which DFT may not use (9 atoms): 10 s on 4 vCPUs (AMD EPYC).", "r²SCAN single point, 22 runs: from 5 s (9 atoms, 200 k-points, light settings) to 1.9 min (9 atoms, 1,008 k-points, spin-polarised) on 4 vCPUs, summing to 7.3 min.", "r²SCAN single point, 3 runs (spin-polarised, light settings): from 5 s (18 atoms, 100 k-points) to 7 s (9 atoms, 224 k-points) on 16 vCPUs, summing to 19 s.", "r²SCAN single point, 2 runs (spin-polarised): 4 s (9 atoms, 972 k-points) and 4 s (18 atoms, 504 k-points) on one H100 GPU.", "r²SCAN relaxation (9 atoms, 416 k-points, spin-polarised, 12 steps): 86 s on 4 vCPUs (Intel Xeon 6975P-C).", "r²SCAN single point with band energies (9 atoms, 1,008 k-points, bands at 1,138 k-points, spin-polarised): 5 s on one H100 GPU.", "r²SCAN single point with band energies (9 atoms, 1,008 k-points, bands at 44 k-points, spin-polarised): 65 s on 4 vCPUs (AMD EPYC 9R45).", "Together these used 45 vCPU-minutes and 12 s of an H100."]}}